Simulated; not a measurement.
{"formula": "In3AlN4", "space_group": "Cm", "property": "quasiparticle band gap", "method": {"name": "G₀W₀ from r²SCAN, without phonons or spin–orbit coupling, but for the values that name the coupling", "program": "dft", "known_error": "In our tests on 16 semiconductors with heavy atoms, none an oxide, G₀W₀ from r²SCAN missed the measured band gap by 0.2 eV on average without spin–orbit coupling, and by 0.13 with it."}, "notes": ["For the gap with spin–orbit coupling, each band edge is moved as the coupling moves it in r²SCAN.", "The DFT code gives the quasiparticle levels, and our own scripts extrapolate them in plane waves and k-points and interpolate them onto a denser mesh of k-points."], "structure": {"cell": {"a": 12.596, "b": 3.421, "c": 5.952, "beta": 117.86}, "sites": [["In", "2a", 0, 0, 0], ["In", "2a", 0.2424, 0, 0.9055], ["In", "2a", 0.4867, 0, 0.4897], ["Al", "2a", 0.7442, 0, 0.4169], ["N", "2a", 0.1964, 0, 0.2227], ["N", "2a", 0.4326, 0, 0.0973], ["N", "2a", 0.6818, 0, 0.6555], ["N", "2a", 0.9157, 0, 0.5901]], "relaxed_in": "r²SCAN", "starting_structure": "an ordered model of a disordered alloy, made by putting other elements into a structure from the Materials Project or the Crystallography Open Database and relaxing it with the learned potential PET-OMat"}, "values": {"band_gap_eV": 1.46, "gap_type": "direct", "valence_top_at": "Γ", "conduction_bottom_at": "Γ", "least_direct_gap_eV": 1.46, "numerical_error_eV": 0.07, "quasiparticle_weight_at_valence_top": 0.75, "quasiparticle_weight_at_conduction_bottom": 0.79, "gap_between_the_same_states_in_r²SCAN_eV": 0.73, "gap_between_the_same_states_with_bare_exchange_eV": 6.9, "band_gap_with_spin_orbit_eV": 1.46, "least_direct_gap_with_spin_orbit_eV": 1.46}, "ground_state": {"method": "r²SCAN", "program": "dft", "energy_above_hull_meV_per_atom": 69, "band_gap_eV": 0.73, "magnetic_order": "none"}, "notes_on_the_results": {"notes": ["On 288 k-points, with the screening and the empty bands cut off at 100 eV, G₀W₀'s gap is an unconverged 1.18 eV. Extrapolating the mesh, from 128 and 288 points, changes that by +0.03 eV. Extrapolating the basis, by runs with harder PAW files and cutoffs of up to 260 eV on a coarser mesh, and by a remainder that is fitted to higher cutoffs in small cells, changes it by +0.25 eV. The numerical error is about ±0.07 eV, mostly from the basis.", "Spin–orbit coupling changes r²SCAN's gap by under 0.02 eV."]}, "run_times": {"this_property": ["G₀W₀@r²SCAN quasiparticle energies with their ground state, 5 runs (8 atoms): from 7 s (6 k-points, 288 bands, 100 eV screening cutoff) to 61 s (6 k-points, 593 bands, 165 eV screening cutoff) on 4 vCPUs, summing to 3.3 min.", "G₀W₀@r²SCAN quasiparticle energies with their ground state (8 atoms, 128 k-points, 288 bands, 100 eV screening cutoff): 40 s on 16 vCPUs (AMD EPYC).", "G₀W₀@r²SCAN quasiparticle energies with their ground state (8 atoms, 288 k-points, 288 bands, 100 eV screening cutoff): 56 s on 60 vCPUs (Intel Xeon).", "r²SCAN single point with band energies, 2 runs (8 atoms, 192 k-points): 14 s (bands at 11 k-points) and 14 s (bands at 65 k-points) on 4 vCPUs.", "r²SCAN+SOC single point with band energies (8 atoms, 135 k-points, with a search for the band edges over many further k-points): 3 s on one H100 GPU.", "Together these used 82 vCPU-minutes and 3 s of an H100."]}}